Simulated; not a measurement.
{"formula": "Tm(SO4)(OH)", "space_group": "P2_1/c", "property": "phonon spectrum", "method": {"name": "harmonic phonons by finite displacements in r²SCAN", "program": "Our DFT code for the forces and phonopy 4.13 for the interpolation, with our own scripts for the force constants and sums", "known_error": "In our tests of r²SCAN on insulators without moments, the highest optical frequency at Γ, without any longitudinal shift, was typically 1.3% from the measured one (91 crystals) and the entropy at 298 K 1.2% (62), with nine in ten within about 6 and 4%, but one soft polar mode was 30% too low."}, "notes": ["The force constants are from frozen waves at 8 distinct wavevectors, on a superlattice that is at least 15 Å across.", "The LO–TO splitting is from Born charges and ε∞ found by perturbation theory in our DFT code with r²SCAN.", "The sums over the modes are given whether or not the crystal survives to each temperature, and leave out anharmonicity and thermal expansion.", "The sums also lack the part of the 4f electrons that are held in the core.", "An instability between the calculated wavevectors could be missed, as could a weak one to a uniform strain.", "The Debye temperature is that of a Debye spectrum with the same mean frequency, and can lie far from the usual one, which rests on the sound waves.", "The dispersion's lines are in the reciprocal axes of the conventional cell, and run from Γ up to the wave that doubles the primitive cell. A point with * is interpolated, which is least sure for the lowest branches, and can make a real mode imaginary. At ζ = 0 the longitudinal modes have their shift for that direction. Only the lowest and the highest modes are listed, and … stands for the rest.", "Wavevectors q are in the reciprocal axes of the conventional cell.", "Our tests of these vibrations against measurement had no crystal with a partly filled 4f shell in the core.", "The remaining notes are on the crystal's structure and ground state.", "Tm is calculated as trivalent, with its 4f electrons held in the core, so their moment and levels are left out. Its PAW file is pslibrary's, regenerated with an added f projector that was set by agreement with VASP.", "Tm's empty 4f level may really lie below the conduction band, and narrow the gap.", "The gap in r²SCAN is usually too narrow, unless a real 4f level lies inside it."], "values": {"has_imaginary_modes": false, "highest_frequency_cm-1": 3754, "optical_frequencies_at_gamma_cm-1": [53, 57, 77, 78, 82, 82, 88, 89, 90, 91, 95, 102, 107, 107, 110, 114, 116, 117, 118, 124, 130, 131, 136, 138, 141, 143, 144, 152, 152, 152, 153, 155, 159, 161, 163, 170, 171, 173, 182, 192, 192, 193, 194, 197, 202, 205, 206, 208, 210, 212, 217, 220, 221, 221, 228, 231, 233, 234, 236, 241, 245, 255, 258, 260, 269, 272, 272, 280, 280, 325, 328, 329, 332, 336, 338, 339, 341, 347, 358, 358, 365, 370, 371, 386, 393, 398, 399, 418, 420, 424, 426, 431, 434, 441, 444, 449, 450, 453, 457, 458, 462, 476, 476, 481, 481, 483, 484, 484, 486, 590, 591, 596, 596, 599, 600, 600, 605, 606, 606, 610, 612, 616, 616, 619, 620, 634, 636, 640, 641, 641, 643, 653, 654, 722, 723, 730, 730, 742, 743, 748, 748, 761, 762, 769, 791, 873, 877, 885, 895, 1014, 1015, 1017, 1018, 1031, 1031, 1032, 1034, 1080, 1081, 1090, 1096, 1102, 1106, 1107, 1117, 1121, 1124, 1125, 1140, 1142, 1147, 1156, 1160, 1162, 1182, 1193, 1199, 1201, 1213, 1216, 1248, 3692, 3693, 3694, 3695, 3752, 3752, 3753, 3754], "frequencies_at_zone_boundary_cm-1": {"q = (0, 1/2, 0)": [37, 37, 48, 48, 63, 63, 76, 76, 81, 81, 92, 92, 94, 94, 98, 98, 108, 108, 110, 110, 121, 121, 130, 130, 134, 134, 140, 140, 142, 142, 149, 149, 154, 154, 158, 158, 170, 170, 173, 173, 175, 175, 191, 191, 195, 195, 200, 200, 209, 209, 212, 212, 213, 213, 221, 221, 226, 226, 231, 231, 241, 241, 252, 252, 260, 260, 269, 269, 271, 271, 281, 281, 327, 327, 331, 331, 339, 339, 341, 341, 349, 349, 362, 362, 376, 376, 394, 394, 398, 398, 420, 420, 424, 424, 432, 432, 443, 443, 450, 450, 455, 455, 461, 461, 476, 476, 481, 481, 484, 484, 485, 485, 592, 592, 595, 595, 600, 600, 604, 604, 606, 606, 612, 612, 617, 617, 620, 620, 635, 635, 640, 640, 643, 643, 654, 654, 722, 722, 730, 730, 743, 743, 747, 747, 761, 761, 783, 783, 874, 874, 890, 890, 1015, 1015, 1020, 1020, 1032, 1032, 1034, 1034, 1081, 1081, 1093, 1093, 1104, 1104, 1116, 1116, 1121, 1121, 1138, 1138, 1146, 1146, 1164, 1164, 1181, 1181, 1197, 1197, 1220, 1220, 1246, 1246, 3693, 3693, 3694, 3694, 3753, 3753, 3754, 3754], "q = (1/2, 0, 1/2)": [47, 47, 62, 62, 70, 70, 72, 72, 84, 84, 86, 86, 93, 93, 98, 98, 102, 102, 108, 108, 120, 120, 128, 128, 133, 133, 141, 141, 145, 145, 147, 147, 152, 152, 158, 158, 177, 177, 184, 184, 187, 187, 190, 190, 192, 192, 195, 195, 197, 197, 202, 202, 215, 215, 217, 217, 227, 227, 234, 234, 238, 238, 239, 239, 259, 259, 270, 270, 274, 274, 286, 286, 326, 326, 330, 330, 339, 339, 342, 342, 349, 349, 359, 359, 378, 378, 394, 394, 399, 399, 422, 422, 425, 425, 430, 430, 447, 447, 450, 450, 457, 457, 458, 458, 471, 471, 474, 474, 487, 487, 492, 492, 588, 588, 597, 597, 599, 599, 602, 602, 613, 613, 613, 613, 617, 617, 618, 618, 640, 640, 640, 640, 646, 646, 648, 648, 725, 725, 730, 730, 744, 744, 748, 748, 765, 765, 787, 787, 879, 879, 884, 884, 1017, 1017, 1023, 1023, 1029, 1029, 1031, 1031, 1081, 1081, 1089, 1089, 1113, 1113, 1118, 1118, 1126, 1126, 1129, 1129, 1148, 1148, 1165, 1165, 1166, 1166, 1195, 1195, 1208, 1208, 1265, 1265, 3692, 3692, 3695, 3695, 3752, 3752, 3754, 3754], "q = (0, 0, 1/2)": [49, 49, 55, 55, 76, 76, 83, 83, 87, 87, 91, 91, 96, 96, 107, 107, 119, 119, 121, 121, 126, 126, 127, 127, 138, 138, 144, 144, 147, 147, 150, 150, 158, 158, 163, 163, 166, 166, 172, 172, 179, 179, 182, 182, 188, 188, 195, 195, 202, 202, 205, 205, 210, 210, 214, 214, 224, 224, 228, 228, 239, 239, 243, 243, 254, 254, 259, 259, 278, 278, 280, 280, 330, 330, 334, 334, 340, 340, 349, 349, 353, 353, 361, 361, 369, 369, 374, 374, 410, 410, 428, 428, 432, 432, 437, 437, 442, 442, 447, 447, 456, 456, 459, 459, 473, 473, 478, 478, 479, 479, 486, 486, 591, 591, 596, 596, 600, 600, 604, 604, 609, 609, 609, 609, 620, 620, 621, 621, 636, 636, 640, 640, 647, 647, 651, 651, 728, 728, 735, 735, 745, 745, 752, 752, 762, 762, 773, 773, 881, 881, 893, 893, 1015, 1015, 1018, 1018, 1032, 1032, 1034, 1034, 1085, 1085, 1088, 1088, 1110, 1110, 1119, 1119, 1128, 1128, 1138, 1138, 1144, 1144, 1157, 1157, 1184, 1184, 1186, 1186, 1217, 1217, 1243, 1243, 3692, 3692, 3694, 3694, 3752, 3752, 3753, 3753], "q = (1/2, 1/2, 1/2)": [49, 49, 62, 62, 66, 66, 72, 72, 83, 83, 88, 88, 91, 91, 98, 98, 101, 101, 117, 117, 123, 123, 127, 127, 128, 128, 133, 133, 144, 144, 150, 150, 156, 156, 163, 163, 175, 175, 180, 180, 184, 184, 190, 190, 193, 193, 196, 196, 199, 199, 206, 206, 215, 215, 219, 219, 227, 227, 229, 229, 237, 237, 242, 242, 259, 259, 268, 268, 277, 277, 281, 281, 326, 326, 331, 331, 340, 340, 342, 342, 349, 349, 358, 358, 375, 375, 397, 397, 398, 398, 422, 422, 427, 427, 428, 428, 449, 449, 450, 450, 457, 457, 457, 457, 470, 470, 475, 475, 488, 488, 491, 491, 589, 589, 597, 597, 599, 599, 602, 602, 612, 612, 614, 614, 617, 617, 618, 618, 639, 639, 640, 640, 647, 647, 648, 648, 726, 726, 729, 729, 744, 744, 747, 747, 767, 767, 779, 779, 880, 880, 883, 883, 1018, 1018, 1022, 1022, 1030, 1030, 1032, 1032, 1082, 1082, 1087, 1087, 1112, 1112, 1118, 1118, 1130, 1130, 1131, 1131, 1145, 1145, 1156, 1156, 1172, 1172, 1196, 1196, 1209, 1209, 1264, 1264, 3692, 3692, 3695, 3695, 3752, 3752, 3754, 3754], "q = (0, 1/2, 1/2)": [55, 55, 64, 64, 69, 69, 76, 76, 88, 88, 90, 90, 96, 96, 104, 104, 119, 119, 119, 119, 129, 129, 129, 129, 138, 138, 138, 138, 148, 148, 150, 150, 155, 155, 164, 164, 173, 173, 176, 176, 179, 179, 183, 183, 184, 184, 187, 187, 200, 200, 206, 206, 211, 211, 215, 215, 226, 226, 229, 229, 240, 240, 244, 244, 255, 255, 258, 258, 276, 276, 283, 283, 330, 330, 336, 336, 339, 339, 348, 348, 355, 355, 357, 357, 370, 370, 374, 374, 410, 410, 427, 427, 434, 434, 437, 437, 443, 443, 445, 445, 456, 456, 458, 458, 475, 475, 476, 476, 481, 481, 485, 485, 591, 591, 595, 595, 601, 601, 604, 604, 608, 608, 610, 610, 619, 619, 622, 622, 638, 638, 638, 638, 648, 648, 650, 650, 730, 730, 731, 731, 747, 747, 751, 751, 765, 765, 770, 770, 882, 882, 888, 888, 1014, 1014, 1019, 1019, 1031, 1031, 1034, 1034, 1084, 1084, 1090, 1090, 1104, 1104, 1121, 1121, 1135, 1135, 1135, 1135, 1147, 1147, 1164, 1164, 1172, 1172, 1185, 1185, 1224, 1224, 1239, 1239, 3692, 3692, 3694, 3694, 3753, 3753, 3753, 3753], "q = (1/2, 0, 0)": [58, 67, 69, 72, 72, 74, 75, 78, 82, 83, 84, 90, 97, 101, 109, 111, 112, 114, 114, 121, 124, 125, 126, 137, 138, 139, 140, 144, 145, 147, 147, 149, 160, 163, 165, 167, 171, 174, 174, 175, 180, 180, 182, 183, 185, 189, 192, 193, 193, 195, 204, 204, 204, 205, 207, 209, 217, 221, 229, 233, 241, 241, 245, 246, 250, 252, 256, 260, 277, 278, 279, 283, 327, 334, 335, 337, 337, 339, 354, 354, 355, 355, 356, 356, 367, 371, 373, 374, 406, 409, 428, 430, 430, 434, 437, 438, 444, 446, 449, 450, 457, 457, 458, 459, 465, 468, 470, 475, 483, 485, 487, 493, 591, 591, 591, 596, 599, 601, 604, 605, 606, 608, 612, 617, 620, 620, 623, 623, 636, 636, 640, 641, 641, 642, 652, 653, 724, 725, 732, 738, 745, 752, 752, 754, 764, 767, 768, 775, 878, 880, 884, 888, 1016, 1017, 1022, 1023, 1028, 1031, 1031, 1033, 1081, 1082, 1094, 1104, 1105, 1107, 1112, 1123, 1124, 1131, 1135, 1141, 1146, 1152, 1155, 1157, 1164, 1167, 1207, 1209, 1219, 1220, 1230, 1242, 3692, 3693, 3693, 3695, 3752, 3753, 3753, 3753], "q = (1/2, 1/2, 0)": [58, 58, 72, 72, 74, 74, 88, 88, 89, 89, 90, 90, 94, 94, 96, 96, 108, 108, 117, 117, 122, 122, 130, 130, 137, 137, 144, 144, 151, 151, 157, 157, 160, 160, 166, 166, 170, 170, 176, 176, 180, 180, 181, 181, 188, 188, 192, 192, 193, 193, 198, 198, 209, 209, 212, 212, 216, 216, 226, 226, 244, 244, 247, 247, 251, 251, 258, 258, 279, 279, 280, 280, 330, 330, 336, 336, 340, 340, 353, 353, 357, 357, 357, 357, 366, 366, 375, 375, 407, 407, 430, 430, 433, 433, 437, 437, 446, 446, 448, 448, 456, 456, 459, 459, 469, 469, 470, 470, 486, 486, 489, 489, 590, 590, 595, 595, 600, 600, 604, 604, 608, 608, 615, 615, 620, 620, 623, 623, 637, 637, 639, 639, 643, 643, 653, 653, 725, 725, 735, 735, 749, 749, 753, 753, 762, 762, 771, 771, 879, 879, 886, 886, 1017, 1017, 1022, 1022, 1030, 1030, 1032, 1032, 1083, 1083, 1096, 1096, 1106, 1106, 1116, 1116, 1134, 1134, 1139, 1139, 1144, 1144, 1158, 1158, 1168, 1168, 1202, 1202, 1221, 1221, 1237, 1237, 3692, 3692, 3694, 3694, 3752, 3752, 3753, 3753]}, "dispersion_cm-1": {"(ζ, 0, 0)": {"ζ = 0": [0, 0, 0, 53, 57, 77, 78, 82, 82, 88, 90, 91, 95, 95, 103, 107, 107, "…", 3695, 3752, 3753, 3754, 3754], "ζ = 1/4*": [35, 42, 58, 63, 65, 76, 77, 80, 84, 88, 92, 93, 96, 99, 102, "…", 3694, 3695, 3752, 3753, 3754, 3754], "ζ = 1/2": [58, 67, 69, 72, 72, 74, 75, 78, 82, 83, 84, 90, 97, 101, 109, "…", 3693, 3695, 3752, 3753, 3753, 3753]}, "(0, ζ, 0)": {"ζ = 0": [0, 0, 0, 54, 59, 77, 78, 82, 82, 88, 89, 90, 91, 95, 102, 107, 107, "…", 3695, 3753, 3753, 3754, 3754], "ζ = 1/4*": [20, 25, 34, 49, 59, 76, 77, 78, 82, 86, 89, 90, 93, 93, 101, "…", 3694, 3753, 3753, 3754, 3754], "ζ = 1/2": [37, 37, 48, 48, 63, 63, 76, 76, 81, 81, 92, 92, 95, 95, 98, 98, 108, 108, 110, 110, 121, 121, 130, 130, 134, 134, 140, 140, 142, 142, "…", 1246, 1246, 3693, 3693, 3694, 3694, 3753, 3753, 3754, 3754]}, "(0, 0, ζ)": {"ζ = 0": [0, 0, 0, 53, 57, 77, 78, 82, 82, 88, 90, 91, 95, 95, 102, 107, 107, 110, "…", 3695, 3752, 3753, 3753, 3754], "ζ = 1/4*": [27, 29, 53, 54, 67, 73, 81, 81, 83, 88, 91, 95, 99, 100, 102, "…", 3694, 3752, 3752, 3753, 3754], "ζ = 1/2": [49, 49, 55, 55, 76, 76, 83, 83, 87, 87, 91, 91, 97, 97, 107, 107, 119, 119, 121, 121, 126, 126, 127, 127, 138, 138, 144, 144, 147, 147, "…", 1243, 1243, 3692, 3692, 3694, 3694, 3752, 3752, 3753, 3753]}}, "density_of_states": {"bin_width_cm-1": 200, "percent_of_modes": [25, 21, 15, 16, 2, 14, 2, 0, 0, 0, 0, 0, 0, 0, 0, 0, 0, 0, 4]}, "mean_frequency_cm-1": 632, "mean_frequency_by_element_cm-1": {"Tm": 131, "H": 1679, "S": 703, "O": 508}, "debye_temperature_of_the_mean_frequency_K": 1212, "widest_gap_cm-1": 2421, "branch_groups": [{"branches": 72, "range_cm-1": [0, 286], "kinetic_energy_percent": {"O": 58, "Tm": 32, "S": 10}}, {"branches": 18, "range_cm-1": [325, 411], "kinetic_energy_percent": {"O": 89}}, {"branches": 22, "range_cm-1": [418, 493], "kinetic_energy_percent": {"O": 97}}, {"branches": 16, "range_cm-1": [588, 624], "kinetic_energy_percent": {"O": 72, "S": 26}}, {"branches": 8, "range_cm-1": [634, 655], "kinetic_energy_percent": {"O": 73, "S": 23}}, {"branches": 12, "range_cm-1": [722, 791], "kinetic_energy_percent": {"H": 87, "O": 13}}, {"branches": 4, "range_cm-1": [873, 895], "kinetic_energy_percent": {"H": 90}}, {"branches": 8, "range_cm-1": [1014, 1034], "kinetic_energy_percent": {"O": 89, "S": 10}}, {"branches": 24, "range_cm-1": [1079, 1271], "kinetic_energy_percent": {"O": 60, "S": 39}}, {"branches": 4, "range_cm-1": [3692, 3695], "kinetic_energy_percent": {"H": 94}}, {"branches": 4, "range_cm-1": [3752, 3754], "kinetic_energy_percent": {"H": 94}}], "zero_point_energy_meV_per_atom": 117.5, "vibrational_free_energy_meV_per_atom": {"50 K": 117, "100 K": 116, "200 K": 108, "298 K": 94, "600 K": 23, "1000 K": -121}, "vibrational_entropy_J_per_K_mol_atoms": {"50 K": 1.2, "100 K": 4.3, "200 K": 10.6, "298 K": 16.1, "600 K": 28.8, "1000 K": 39.9}, "isochoric_heat_capacity_J_per_K_mol_atoms": {"50 K": 2.6, "100 K": 6.5, "200 K": 11.9, "298 K": 15.4, "600 K": 20.5, "1000 K": 22.6}, "isochoric_specific_heat_at_298_K_J_per_g_K": 0.438, "mean_on_site_force_constant_N_per_m": {"Tm": 238, "H": 282, "S": 1261, "O": 383}, "rms_displacement_along_one_axis_at_298_K_Å": {"Tm": 0.073, "H": 0.155, "S": 0.07, "O": 0.096}, "rms_displacement_along_one_axis_at_0_K_Å": {"Tm": 0.031, "H": 0.136, "S": 0.039, "O": 0.059}, "rms_displacement_by_axis_at_298_K_Å": {"Tm": {"a": 0.071, "b": 0.077, "c": 0.067}, "H": {"a": 0.16, "b": 0.133, "c": 0.165}, "S": {"a": 0.067, "b": 0.069, "c": 0.071}, "O": {"a": 0.094, "b": 0.097, "c": 0.095}}}, "structure": {"cell": {"a": 7.862, "b": 10.849, "c": 10.793, "beta": 132.26}, "sites": [["Tm", "4e", 0.214, 0.0624, 0.3725], ["Tm", "4e", 0.2781, 0.5731, 0.5905], ["H", "4e", 0.0411, 0.1186, 0.8775], ["H", "4e", 0.448, 0.5866, 0.1416], ["S", "4e", 0.1347, 0.1688, 0.6357], ["S", "4e", 0.4117, 0.6923, 0.3673], ["O", "4e", 0.0311, 0.5432, 0.6305], ["O", "4e", 0.0497, 0.593, 0.9007], ["O", "4e", 0.1003, 0.2009, 0.1602], ["O", "4e", 0.1231, 0.1696, 0.494], ["O", "4e", 0.2333, 0.6275, 0.354], ["O", "4e", 0.3166, 0.7421, 0.2041], ["O", "4e", 0.3579, 0.1214, 0.7849], ["O", "4e", 0.4037, 0.1054, 0.0741], ["O", "4e", 0.4858, 0.011, 0.358], ["O", "4e", 0.5004, 0.7053, 0.9858]], "relaxed_in": "r²SCAN", "starting_structure": "a measured one from the Crystallography Open Database"}, "ground_state": {"method": "r²SCAN", "program": "our DFT code", "energy_above_hull_meV_per_atom": 0, "magnetic_order_without_4f_moments": "none"}, "notes_on_the_results": {"notes": ["The optical frequencies at Γ are without the shift of the longitudinal modes, which takes none above the highest.", "The zone's boundary is listed only where a wave doubles the cell. The softest mode there has 68% of its kinetic energy on Tm and 23% on O."]}, "run_times": {"this_property": ["Our DFT code, r²SCAN single point, 435 runs: from 26 s (64 atoms, 32 k-points) to 3.9 min (128 atoms, 16 k-points) on 16 vCPUs (Intel Xeon), summing to 11 h.", "Our DFT code, r²SCAN DFPT permittivity and Born charges with their ground state (64 atoms, 16 k-points): 6.8 min on 16 vCPUs (Intel Xeon).", "phonopy, phonon spectrum and thermal properties from given force constants (64 atoms): 29 s on 4 vCPUs (AMD EPYC).", "phonopy, phonon density of states from given force constants (64 atoms): 9 s on 4 vCPUs (AMD EPYC).", "phonopy, phonon dispersion from given force constants (64 atoms): 4 s on 4 vCPUs (AMD EPYC).", "Together these used 171 vCPU-hours."]}}